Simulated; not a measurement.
{"formula": "LiVO2", "space_group": "R-3m", "property": "relaxed structure and ground state", "method": {"name": "rVV10", "program": "VASP 6.6.1", "in_general": "The crystal is relaxed with density functional theory in VASP, a plane-wave PAW code, using rVV10, a nonlocal van der Waals functional, with spin. DFT starts from a learned potential's guess (PET-MAD or PET-OMat) where that lies near the starting structure, and from the starting structure too where the guess goes far. A few collinear magnetic orders are tried wherever a moment survives, and the relaxation keeps the starting symmetry unless such an order lowers it. All this is at 0 K, for perfectly ordered crystals, without zero-point energy, spin–orbit coupling or a Hubbard U. VASP gives the energies, forces and stresses, and our own optimiser moves the atoms and the cell, with the stress corrected for the finite cutoff.", "caveats": ["This functional's exchange is a GGA's, which makes a magnetic insulator's gap far too narrow, or closes it. In our test rev-vdW-DF2 gave NiCl₂ 1.0 eV, where HSE06 gave 4.2.", "The ground state's runs didn't search the filling of the open d or f shell, so a state of lower energy, perhaps with a gap, may have been missed."]}, "notes": ["This functional's exchange is a GGA's, which makes a magnetic insulator's gap far too narrow, or closes it. In our test rev-vdW-DF2 gave NiCl₂ 1.0 eV, where HSE06 gave 4.2."], "caution": "Some of these results are doubtful; see the notes after them.", "structure": {"cell": {"a": 2.885, "c": 14.83}, "sites": [["Li", "3a", 0, 0, 0], ["V", "3b", 0, 0, 0.5], ["O", "6c", 0, 0, 0.2458]], "relaxed_in": "rVV10", "starting_structure": "a calculated one from the Materials Project", "before_relaxation": {"space_group": "R-3m", "cell": {"a": 2.888, "c": 14.577}, "sites": [["Li", "3a", 0, 0, 0], ["V", "3b", 0, 0, 0.5], ["O", "6c", 0, 0, 0.2451]]}}, "values": {"volume_Å3_per_atom": 8.91, "density_g_per_cm3": 4.19, "formation_energy_eV_per_atom": -2.424, "band_gap_eV": 0.0, "magnetic_order": "antiferromagnetic", "net_spin_moment_μB_per_formula_unit": 0.0, "largest_atomic_spin_moment_μB": 1.25}, "notes_on_the_results": {"notes": ["Relaxed LiVO₂: space group R-3m, 4 atoms in the primitive cell, 8.91 Å³ per atom, 4.19 g/cm³", "Neighbours: Li has 6 O at 2.11 Å [LiO₆ octahedron, angles 86 to 94°]. V has 6 O at 2.04 Å [VO₆ octahedron]. O has 3 V at 2.04 Å and 3 Li at 2.11 Å. The shortest Li–Li distance is 2.88 Å, V–V 2.88 Å and Li–V 2.98 Å.", "Formation energy: −2.424 eV per atom, from bcc Li (space group Im-3m), bcc V (space group Im-3m) and O₂ molecules.", "Magnetism: antiferromagnetic, with no net moment. Spins are opposed in 2/3 of the V–V pairs at 2.88 Å. The spins form (110) layers 1.4 Å apart, two up and two down. The moments within atomic spheres, whose radii are about 0.4 of each atom's shortest bond and so grow with it, are V ±1.25 μB.", "This is the lowest state found from 14 collinear starts. On the structure relaxed from parallel spins, rougher runs with fewer k-points give the states these energies in meV per V, by the share of V–V pairs that are opposed: this order (2/3 at 2.91 Å, 1/3 at 5.04 Å and 1/3 at 5.20 Å), −97; 2/3 at 2.91 Å, 1/3 at 5.04 Å and 2/3 at 5.20 Å, −96; 2/3 at 2.91 Å, 1/3 at 5.04 Å and half at 5.20 Å, −95; 2/3 at 2.91 Å, 2/3 at 5.04 Å and 2/3 at 5.20 Å, −93; parallel, 0. With each relaxed and with the full k-points, this state lies 122 meV per V below parallel spins. The list leaves out further states, from −93 up.", "By our own fit to the orders' energies, the V–V pairs at 2.91 Å favour opposed spins, yet this order has 1/3 of them parallel. So a non-collinear order, which this search leaves out, is likely to be lower on the undistorted crystal, although this order's distortion can make up for that.", "This order strains the crystal by up to 0.9% and shifts atoms by up to 0.05 Å, which is averaged out in the structure above. Before that averaging, V has 6 O (2 at 2.00, 2 at 2.04 and 2 at 2.08 Å).", "Band gap (rVV10): none, as the valence and conduction bands overlap, by at least 0.06 eV. The density of states at the Fermi level, averaged over about 0.1 eV, is 0.23 per eV per atom."]}, "run_times": {"this_calculation": ["VASP, rVV10 single point, 15 runs: from 20 s (4 atoms, 108 k-points, spin-polarised, light settings) to 17 min (8 atoms, 2,400 k-points, spin-polarised) on 16 vCPUs, summing to 39 min.", "VASP, rVV10 single point, 8 runs (16 atoms, spin-polarised): from 66 s (100 k-points, light settings) to 15 min (1,200 k-points) on 32 vCPUs, summing to 46 min.", "The learned potential PET-OMat, finite-difference Hessian to precondition DFT's relaxation, 7 runs: from 9 s (16 atoms) to 14 s (8 atoms) on 4 vCPUs (AMD EPYC), summing to 84 s.", "VASP, rVV10 relaxation, 4 runs (spin-polarised): from 2.5 min (4 atoms, 500 k-points, 5 steps) to 28 min (8 atoms, 2,400 k-points, 3 steps) on 16 vCPUs, summing to 43 min.", "VASP, rVV10 relaxation, 3 runs (16 atoms, spin-polarised): from 9.9 min (144 k-points, 5 steps) to 30 min (1,200 k-points, 3 steps) on 32 vCPUs (Intel Xeon), summing to 51 min.", "VASP, rVV10 single point with band energies (16 atoms, 1,200 k-points, bands at 1,091 k-points, spin-polarised): 30 min on 32 vCPUs (AMD EPYC).", "Together these used 89 vCPU-hours."]}}